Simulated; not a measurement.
{"formula": "Sr2LaMn2O7", "space_group": "I4/mmm", "property": "electric field gradients and quadrupole couplings", "method": {"name": "r²SCAN+U (U = 1.7 eV on Mn)", "program": "dft", "known_error": "In our tests on 74 crystals, none a known magnet or with a U, 83 quadrupole couplings lay typically 10% from the measured ones, but small ones can be far off, and in four salts with nearly degenerate d orbitals Fe's Mössbauer splittings were mostly 1.6 to 3 times too large."}, "notes": ["The gradients are for atoms at rest. Vzz is the tensor's principal value of largest size. A coupling is the size of eQVzz/h, for the isotope's tabulated quadrupole moment Q (Stone, IAEA, INDC(NDS)-0833, 2021). A site's number counts its element's sites in the structure's order.", "The gradients are those of the magnetic state, whose order, uneven filling of the orbitals or slight distortion can give a site a gradient or an asymmetry that the structure's symmetry forbids. Where it makes a site's atoms differ, the largest is given. An NQR line leaves out the hyperfine field of that order, which would split it.", "The remaining notes are on the crystal's structure and ground state.", "r²SCAN+U can choose the wrong magnetic order, or give one to a crystal that really has none."], "caution": "Some of these results are doubtful; see the notes after them.", "structure": {"cell": {"a": 3.874, "c": 20.016}, "sites": [["Sr", "4e", 0, 0, 0.1834], ["La", "2a", 0, 0, 0], ["Mn", "4e", 0, 0, 0.402], ["O", "2b", 0, 0, 0.5], ["O", "4e", 0, 0, 0.3068], ["O", "8g", 0, 0.5, 0.0921]], "relaxed_in": "r²SCAN+U (U = 1.7 eV on Mn)", "starting_structure": "a calculated one from the Alexandria database"}, "values": {"sites": {"Sr": {"Vzz_1e21_V_per_m2": -3.14, "asymmetry": 0.0, "isotope": "87Sr", "quadrupole_coupling_size_MHz": 23.2, "highest_NQR_line_MHz": 3.86}, "La": {"Vzz_1e21_V_per_m2": 0.07, "asymmetry": 0.0, "isotope": "139La", "quadrupole_coupling_size_MHz": 0.329, "highest_NQR_line_MHz": 0.071}, "Mn": {"Vzz_1e21_V_per_m2": 1.91, "asymmetry": 0.0, "Vzz_axis": "along c (towards a neighbouring O)", "isotope": "55Mn", "quadrupole_coupling_size_MHz": 15.2, "highest_NQR_line_MHz": 4.57}, "O1": {"Vzz_1e21_V_per_m2": 7.39, "asymmetry": 0.0, "isotope": "17O", "quadrupole_coupling_size_MHz": 4.58, "highest_NQR_line_MHz": 1.37}, "O2": {"Vzz_1e21_V_per_m2": 5.69, "asymmetry": 0.0, "isotope": "17O", "quadrupole_coupling_size_MHz": 3.52, "highest_NQR_line_MHz": 1.06}, "O3": {"Vzz_1e21_V_per_m2": 8.56, "asymmetry": 0.08, "isotope": "17O", "quadrupole_coupling_size_MHz": 5.3, "highest_NQR_line_MHz": 1.59}}}, "ground_state": {"method": "r²SCAN+U", "program": "dft", "energy_above_hull_meV_per_atom": 0, "magnetic_order": "ferromagnetic", "kind_of_order_is_decided_in_this_method": false}, "notes_on_the_results": {"notes": ["By Löwdin's projections, Mn's d orbitals hold 5.03 electrons, and dxy + dx²−y² − (dxz + dyz)/2 − dz² is +0.10, with z along the axis of Vzz. These counts move charge from anions to cations, so they compare only between sites with like neighbours, and to about 0.03 electron. A positive imbalance makes Vzz more positive, but uneven p orbitals, which aren't counted, often outweigh it.", "At Sr, La, O1, O2 and O3, a coarser mesh of k-points may change the gradient by up to a quarter, or by 0.04 × 10²¹ V/m² where it is small.", "The remaining notes are on the crystal's structure and ground state.", "The magnetic order is undecided, since the lowest states are too close to rank with confidence.", "The Mn ions lie on a symmetry axis and, by a rough count from the net moment, may have their d level partly filled, and no run started from a Jahn–Teller distortion that alternates from ion to ion. So r²SCAN+U could have missed a gap that needs such a distortion, or an order of the orbitals or charges.", "The electrons with a U may settle in several states, and this is the lowest that a search found in this cell.", "The crystal comes out as a metal with its U, which suits insulators: a U favours moments, and an order of charges or orbitals that would open a gap can be missed."]}, "run_times": {"this_property": ["r²SCAN+U single point with electric field gradients, 2 runs (12 atoms, spin-polarised): 20 s (675 k-points) and 34 s (1,600 k-points) on 16 vCPUs (AMD EPYC).", "r²SCAN+U single point (12 atoms, 784 k-points, spin-polarised): 24 s on 16 vCPUs (AMD EPYC).", "Together these used 21 vCPU-minutes."]}}